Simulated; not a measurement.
{"formula": "IrBiP", "space_group": "P2_1/c", "property": "Bader charges", "method": {"name": "r²SCAN, with Bader's analysis of the density", "program": "our DFT code", "known_error": "In our tests on over 100 crystals, our DFT code's and VASP's mean charges of an element differed by 0.01 e in the median, and by about 0.3 e at most, in perchlorates, where our DFT code's match a calculation with all the electrons."}, "notes": ["A Bader charge is not an oxidation state: in a salt it's usually smaller, and in an alloy it also counts how the atoms share the space.", "Our own script averages the atoms' charges, and gives any maximum of the density on a bond between two like atoms of a non-metal or metalloid to those atoms.", "The values leave out spin–orbit coupling.", "The remaining notes are on the crystal's structure and ground state.", "Without spin–orbit coupling, the gap in r²SCAN of a compound of Pb, Bi or Po can be far wider than the real one, as it is in PbTe and Bi₂Te₃."], "values": {"mean_charges_e": {"Ir": -0.44, "Bi": 0.55, "P": -0.11}, "mean_basin_volumes_Å3": {"Ir": 19.3, "Bi": 23.4, "P": 17.0}}, "structure": {"cell": {"a": 6.415, "b": 6.31, "c": 6.387, "beta": 112.63}, "sites": [["Ir", "4e", 0.1953, 0.0253, 0.2001], ["Bi", "4e", 0.3444, 0.6243, 0.1426], ["P", "4e", 0.1435, 0.14, 0.8321]], "relaxed_in": "r²SCAN", "starting_structure": "a calculated one from the Open Quantum Materials Database"}, "ground_state": {"method": "r²SCAN", "program": "our DFT code", "energy_above_hull_meV_per_atom": 9, "magnetic_order": "none"}, "run_times": {"this_property": ["Our DFT code, r²SCAN single point with Bader charges (12 atoms, 180 k-points): 35 s on 4 vCPUs (AMD EPYC)."]}}